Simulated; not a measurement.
{"material": "amorphous SiO₂/largely crystalline HfO₂ with an oxide layer of 50% Hg and 50% La", "family": "dipole layers between amorphous silica and largely crystalline hafnia", "design": {"dopant": "La", "codopant": "Hg", "share": 50}, "added_cations_1e14_per_cm2": {"Hg": 3.63, "La": 3.63}, "method": "Learned potentials made this structure. NEP89 quenched the two films, and PET-MAD relaxed them, and then, with every mass set to 25 u, melted the middle of the stack at 5000 K, held it at 3200 K for 4.5 ps, cooled it to 1400 K in 9 ps and then to 100 K, and relaxed it. r²SCAN at 500 eV (PAW, Γ point, dipole correction) then relaxed it for up to 12 steps, towards 0.12 eV/Å. Atoms tagged 0 stayed where the potentials put them, and those tagged 2 moved as one body. The undoped stacks' and crystalline oxides' values were calculated beforehand in the DFT code, with the same PAW files. A threshold shift is the vacuum step of a blank, which is the same stack with a layer of HfO₂, less this stack's.", "check_against_measurements": "This method missed its check: for six elements, differences between mean shifts were 0.32 V off, where 0.25 was allowed and predicting no change gives 0.44. That supports a large change's direction, and not its size. The other quantities are unchecked. No measured shift was compared for Hg.", "limits": "There is no silicon channel, gate metal or fixed charge, and the layer was put at the interface by hand. The potentials have no explicit long-range electrostatics. PET-MAD's energies favour large dipoles more than r²SCAN's do, so it probably exaggerates differences between layers. The slab's free faces can set its gap. The melt's height is fixed by an assumed volume for each oxide, which the added thickness mostly repeats.", "note": "This is one small glass. Its step scatters from glass to glass by 0.6 to 1.2 V, depending on the layer, so only the mean of many is a prediction. A state's shares are as the DFT code divides it among the atoms, and another division would give other shares.", "zero_of_the_shifts": "The blank only adds HfO₂ to HfO₂, which should shift nothing, yet its vacuum step lies 0.26 ± 0.05 V from that of the stack with no layer, for an unknown cause. So the zero of these shifts is unsure by about that much, and those from the blank were mostly more negative than the measured ones.", "r2SCAN": {"vacuum_step_hafnia_less_silica_eV": 0.226, "slab_gap_eV": 1.594, "highest_filled_state_shares": {"O": 0.94, "Si": 0.0, "Hf": 0.04, "Hg": 0.0, "La": 0.01}, "lowest_empty_state_shares": {"O": 0.49, "Si": 0.02, "Hf": 0.03, "Hg": 0.45, "La": 0.02}, "threshold_shift_V": -2.067, "largest_force_left_eV_per_angstrom": 3.303, "dopants": {"Hg": {"effective_coordination_number": 2.04, "oxygen_bond_angstrom": 2.063, "share_of_its_oxygens_on_Si": 0.5, "share_of_its_oxygens_on_Hf": 0.38}, "La": {"effective_coordination_number": 5.15, "oxygen_bond_angstrom": 2.389, "share_of_its_oxygens_on_Si": 0.53, "share_of_its_oxygens_on_Hf": 0.47}}, "Si_O_Si_bridges": 42, "oxygens_on_one_Si": 12, "O_O_bonds": 0}, "structure_from_the_learned_potentials": {"cell_angstrom": [10.5, 10.5, 30.0], "elements": "O Si O Si O O Si Si O Si O Si O O O O Si O O O O Si Si O O O Si O O O O O Si O O O O Si O O O O Si O O Si Si Si O O O Si O O Si O O O O O O Si Si O O O O O Si Si Si Si O Hf O O Hf O O O Hf Hf O O O Hf O Hf O Hf O O Hf O O O O Hf O O O O O Hf Hf O O Hf Hf O O Hf Hf O Hf O O Hf O O O O O O O O Hf O Hf O Hf O O O O O O Hf O O O Hf Hf Hf Hg O O O La O Hg Hg La O La Hg O O La O O O", "tags": "001110000111110001010111100110010101011101101011111100110110000000000011112222222112121111212222121111112121222222222121111222211122121211112111111111111111111111", "positions_angstrom": [[10.264, 2.8, 5.767], [2.263, 7.018, 7.312], [5.208, 5.759, 12.698], [7.476, 2.612, 10.991], [1.53, 8.449, 10.838], [3.798, 2.827, 8.556], [10.419, 5.594, 7.807], [8.931, 3.667, 6.276], [3.517, 6.931, 6.308], [3.926, 6.813, 12.903], [4.42, 1.015, 10.422], [4.725, 2.525, 9.908], [8.59, 5.48, 13.329], [2.916, 6.345, 14.048], [2.628, 7.058, 8.892], [5.298, 7.05, 8.132], [6.586, 6.3, 8.724], [7.555, 1.55, 12.184], [7.691, 7.498, 8.79], [8.946, 6.662, 10.997], [1.378, 5.684, 7.128], [0.352, 2.335, 15.102], [8.751, 4.763, 14.795], [6.982, 3.964, 11.791], [8.957, 2.629, 10.244], [4.754, 1.205, 6.615], [3.985, 2.627, 6.952], [7.419, 4.098, 15.388], [0.982, 1.745, 13.693], [5.816, 10.239, 8.586], [1.142, 0.468, 6.397], [4.056, 8.939, 10.158], [9.658, 3.0, 8.837], [4.703, 0.234, 14.406], [2.437, 2.69, 6.404], [2.788, 0.087, 12.608], [10.167, 6.987, 8.584], [9.544, 6.507, 12.524], [4.52, 3.81, 10.922], [0.574, 5.952, 12.577], [7.506, 3.908, 5.49], [0.447, 0.28, 11.434], [5.218, 10.084, 10.137], [3.308, 9.922, 7.707], [1.334, 3.045, 16.156], [5.055, 7.336, 6.545], [0.561, 9.611, 10.301], [9.072, 7.536, 9.643], [6.182, 5.815, 10.196], [6.378, 2.479, 9.767], [6.401, 9.693, 11.116], [5.685, 4.876, 11.418], [1.452, 8.335, 6.803], [1.031, 9.946, 8.804], [2.932, 7.811, 10.294], [2.019, 2.43, 11.416], [5.306, 8.948, 6.322], [9.512, 9.034, 10.156], [9.655, 7.949, 13.256], [5.923, 6.235, 5.68], [10.247, 4.506, 8.989], [1.723, 9.815, 7.382], [6.281, 4.722, 6.251], [6.855, 5.044, 7.74], [4.933, 3.802, 6.323], [8.547, 2.899, 7.659], [9.44, 5.187, 6.586], [0.447, 2.175, 8.252], [0.943, 2.064, 6.682], [4.836, 10.209, 7.28], [1.609, 1.146, 12.327], [3.594, 9.741, 13.795], [10.495, 8.19, 17.166], [1.204, 3.106, 18.208], [0.672, 6.313, 24.447], [0.666, 8.754, 24.509], [9.421, 2.366, 24.086], [2.417, 6.362, 22.488], [4.167, 6.311, 24.445], [2.418, 1.114, 22.504], [2.417, 7.608, 24.077], [5.85, 1.967, 20.43], [9.755, 2.573, 18.374], [9.418, 9.087, 22.695], [8.927, 7.922, 19.451], [5.92, 2.366, 24.086], [3.971, 10.151, 20.915], [7.409, 9.435, 19.296], [7.353, 1.532, 16.758], [2.413, 5.903, 20.198], [5.915, 6.366, 22.488], [4.709, 2.742, 15.936], [0.67, 4.949, 22.97], [2.418, 3.832, 22.689], [7.669, 8.754, 24.51], [0.669, 3.511, 24.505], [3.695, 7.155, 19.252], [9.418, 7.61, 24.079], [0.888, 7.381, 20.043], [9.829, 3.53, 14.599], [6.918, 6.09, 18.098], [5.87, 0.346, 19.179], [0.889, 2.332, 20.235], [9.611, 6.192, 20.367], [4.168, 10.201, 22.986], [2.598, 1.717, 18.343], [9.421, 6.362, 22.491], [8.592, 0.105, 16.475], [7.67, 10.202, 22.989], [5.92, 3.837, 22.691], [7.67, 1.069, 24.463], [2.419, 2.364, 24.087], [0.668, 10.201, 22.987], [9.422, 3.832, 22.687], [7.672, 4.948, 22.968], [0.672, 1.067, 24.463], [4.166, 8.753, 24.507], [0.429, 9.028, 19.041], [4.17, 1.067, 24.462], [4.195, 5.214, 20.894], [6.062, 8.059, 19.833], [4.554, 9.293, 17.288], [9.323, 10.467, 18.658], [5.92, 9.091, 22.699], [7.672, 3.511, 24.501], [5.919, 1.118, 22.504], [5.918, 7.609, 24.077], [7.86, 2.463, 20.268], [4.26, 9.046, 19.274], [3.956, 2.305, 20.64], [4.168, 4.948, 22.97], [2.417, 9.087, 22.696], [7.709, 5.425, 20.81], [9.419, 1.113, 22.505], [7.721, 8.867, 17.255], [7.667, 6.314, 24.441], [2.296, 9.718, 18.949], [2.461, 1.033, 20.3], [0.637, 5.017, 20.914], [5.887, 3.837, 19.363], [4.168, 3.51, 24.503], [9.537, 1.399, 20.218], [8.681, 7.009, 17.456], [5.933, 5.854, 19.966], [4.412, 7.277, 16.623], [4.342, 8.385, 13.142], [7.936, 10.379, 20.918], [9.306, 5.987, 15.756], [8.162, 9.818, 12.483], [0.538, 10.324, 20.779], [4.365, 4.736, 16.276], [1.328, 4.204, 11.995], [7.759, 3.651, 17.989], [2.435, 9.182, 14.789], [1.006, 7.489, 14.894], [4.061, 0.857, 16.779], [10.19, 1.034, 15.775], [7.843, 10.412, 14.624], [6.42, 1.942, 14.589], [9.491, 5.461, 18.523], [2.136, 4.785, 18.616], [3.301, 6.688, 11.38]]}, "structure_after_r2SCAN": {"cell_angstrom": [10.5, 10.5, 30.0], "elements": "O Si O Si O O Si Si O Si O Si O O O O Si O O O O Si Si O O O Si O O O O O Si O O O O Si O O O O Si O O Si Si Si O O O Si O O Si O O O O O O Si Si O O O O O Si Si Si Si O Hf O O Hf O O O Hf Hf O O O Hf O Hf O Hf O O Hf O O O O Hf O O O O O Hf Hf O O Hf Hf O O Hf Hf O Hf O O Hf O O O O O O O O Hf O Hf O Hf O O O O O O Hf O O O Hf Hf Hf Hg O O O La O Hg Hg La O La Hg O O La O O O", "tags": "001110000111110001010111100110010101011101101011111100110110000000000011112222222112121111212222121111112121222222222121111222211122121211112111111111111111111111", "positions_angstrom": [[10.264, 2.8, 5.767], [2.263, 7.018, 7.312], [5.303, 5.735, 12.636], [7.474, 2.535, 10.939], [1.484, 8.38, 10.823], [3.798, 2.827, 8.556], [10.419, 5.594, 7.807], [8.931, 3.667, 6.276], [3.517, 6.931, 6.308], [4.044, 6.756, 12.856], [4.448, 0.991, 10.429], [4.735, 2.495, 9.885], [8.607, 5.279, 13.075], [3.194, 6.199, 14.148], [2.628, 7.058, 8.892], [5.298, 7.05, 8.132], [6.586, 6.3, 8.724], [7.529, 1.421, 12.076], [7.691, 7.498, 8.79], [8.955, 6.619, 10.917], [1.378, 5.684, 7.128], [0.33, 2.141, 14.912], [8.837, 4.486, 14.484], [6.965, 3.852, 11.768], [8.967, 2.604, 10.234], [4.754, 1.205, 6.615], [3.985, 2.627, 6.952], [7.557, 3.79, 15.106], [1.262, 1.595, 13.678], [5.816, 10.239, 8.586], [1.142, 0.468, 6.397], [4.028, 8.911, 10.159], [9.658, 3.0, 8.837], [4.35, 0.196, 14.524], [2.437, 2.69, 6.404], [2.819, -0.117, 12.44], [10.167, 6.987, 8.584], [9.571, 6.371, 12.404], [4.524, 3.783, 10.901], [0.612, 5.814, 12.457], [7.506, 3.908, 5.49], [0.446, 0.228, 11.415], [5.206, 10.043, 10.125], [3.308, 9.922, 7.707], [1.123, 2.83, 16.113], [5.055, 7.336, 6.545], [0.555, 9.569, 10.279], [9.071, 7.535, 9.608], [6.211, 5.779, 10.184], [6.381, 2.452, 9.704], [6.37, 9.588, 11.093], [5.729, 4.807, 11.372], [1.452, 8.335, 6.803], [1.031, 9.946, 8.804], [2.909, 7.786, 10.306], [2.097, 2.288, 11.32], [5.306, 8.948, 6.322], [9.502, 9.029, 10.114], [9.663, 7.771, 13.205], [5.923, 6.235, 5.68], [10.247, 4.506, 8.989], [1.723, 9.815, 7.382], [6.281, 4.722, 6.251], [6.855, 5.044, 7.74], [4.933, 3.802, 6.323], [8.547, 2.899, 7.659], [9.44, 5.187, 6.586], [0.447, 2.175, 8.252], [0.943, 2.064, 6.682], [4.836, 10.209, 7.28], [1.687, 1.02, 12.242], [3.463, 9.596, 13.726], [10.519, 7.784, 16.873], [0.912, 2.934, 18.192], [0.69, 5.824, 24.038], [0.685, 8.266, 24.099], [9.44, 1.878, 23.676], [2.436, 5.873, 22.079], [4.186, 5.823, 24.036], [2.437, 0.626, 22.095], [2.436, 7.119, 23.668], [5.819, 1.493, 20.063], [9.627, 2.107, 18.096], [9.436, 8.598, 22.286], [8.912, 7.46, 19.082], [5.939, 1.878, 23.677], [3.943, 9.706, 20.478], [7.384, 8.96, 18.918], [7.296, 1.238, 16.549], [2.444, 5.697, 19.925], [5.934, 5.877, 22.078], [4.988, 2.895, 15.923], [0.689, 4.46, 22.561], [2.437, 3.344, 22.28], [7.688, 8.266, 24.101], [0.688, 3.022, 24.095], [3.633, 6.794, 18.768], [9.437, 7.122, 23.669], [0.862, 7.045, 19.786], [9.965, 3.335, 14.169], [6.928, 5.707, 17.732], [5.87, -0.126, 18.784], [0.804, 1.904, 19.985], [9.628, 5.764, 19.989], [4.187, 9.712, 22.577], [2.388, 1.519, 18.026], [9.44, 5.874, 22.082], [8.519, -0.172, 16.216], [7.688, 9.714, 22.579], [5.939, 3.348, 22.282], [7.689, 0.58, 24.054], [2.438, 1.876, 23.677], [0.687, 9.712, 22.578], [9.441, 3.344, 22.278], [7.691, 4.46, 22.558], [0.691, 0.579, 24.054], [4.185, 8.264, 24.097], [0.437, 8.664, 18.721], [4.189, 0.578, 24.052], [4.188, 4.858, 20.492], [6.013, 7.619, 19.458], [4.666, 8.789, 16.835], [9.32, 10.031, 18.293], [5.938, 8.602, 22.29], [7.691, 3.023, 24.092], [5.938, 0.63, 22.095], [5.937, 7.12, 23.668], [7.785, 2.024, 19.97], [4.27, 8.662, 18.778], [3.932, 1.888, 20.216], [4.187, 4.46, 22.56], [2.436, 8.599, 22.286], [7.75, 4.953, 20.382], [9.438, 0.625, 22.096], [7.759, 8.472, 16.878], [7.686, 5.826, 24.032], [2.29, 9.408, 18.462], [2.439, 0.621, 19.947], [0.712, 4.546, 20.383], [5.81, 3.448, 19.009], [4.187, 3.021, 24.093], [9.448, 0.939, 19.904], [8.65, 6.61, 17.137], [5.948, 5.466, 19.658], [4.155, 7.076, 15.844], [4.397, 8.326, 13.152], [7.952, 9.903, 20.513], [9.393, 5.697, 15.442], [8.21, 9.696, 12.383], [0.554, 9.891, 20.397], [3.612, 4.11, 16.93], [1.269, 4.025, 11.835], [7.656, 3.301, 17.68], [2.3, 8.952, 14.616], [0.898, 7.23, 14.843], [3.485, 0.736, 16.398], [10.011, 0.823, 15.356], [7.597, 10.161, 14.439], [6.307, 1.807, 14.459], [9.591, 4.993, 18.133], [2.193, 4.6, 18.205], [3.27, 6.661, 11.425]]}, "run_times": ["melt and quench of 2 cells with the learned potential PET-MAD, 64 runs (162 atoms): 2,483 to 5,645 s each on 4 vCPUs (AMD EPYC, Intel Xeon).", "r²SCAN relaxation, 117 runs (162 atoms): 129 to 1,489 s each on 16 vCPUs (AMD EPYC, Intel Xeon).", "HSE06 single point, 3 runs (162 atoms): 426 to 849 s each on 16 vCPUs (AMD EPYC, Intel Xeon)."]}